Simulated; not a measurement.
{"formula": "ScNb3(PO4)6", "space_group": "R3", "property": "dielectric response", "method": {"name": "r²SCAN perturbation theory, at 0 K", "program": "dft", "known_error": "In our tests against measurements, in r²SCAN, electronic permittivities under 5, in transition metals' compounds, were typically 10% off (4 crystals), and static ones under 20 were 4% off (85, mostly measured at room temperature)."}, "notes": ["The indices and the reflectance, at normal incidence, hold well below the gap and above the vibrations, and the polarisability is by Clausius and Mossotti's relation. A single permittivity is a mean over directions, and the single index and the reflectance follow from the mean electronic permittivity. The principal indices are listed lowest first, and the birefringence is their spread.", "Tensors have x along a and y in the plane of a and b, and a Born tensor is that of the atom at its site's listed position, with a row for each direction of the field. An element's sites are numbered in the structure's order.", "The listed frequencies are harmonic, at Γ and transverse, with each degenerate set given once. Stability away from Γ wasn't calculated.", "The static permittivity is for a cell that keeps its shape, so it leaves out any part from a piezoelectric strain.", "The remaining notes are on the crystal's structure and ground state.", "In a wide-gap oxide of Ti, V, Nb, Ta, Mo or W, the gap in r²SCAN is typically 0 to 15% below the measured edge of absorption, by our tests."], "structure": {"cell": {"a": 8.711, "c": 22.329}, "sites": [["Sc", "3a", 0, 0, 0.001], ["Nb", "3a", 0, 0, 0.2197], ["Nb", "3a", 0, 0, 0.5017], ["Nb", "3a", 0, 0, 0.7189], ["P", "9b", 0.0516, 0.3858, 0.7764], ["P", "9b", 0.0561, 0.6724, 0.2777], ["O", "9b", 0.0254, 0.8317, 0.2695], ["O", "9b", 0.0503, 0.2128, 0.0566], ["O", "9b", 0.0478, 0.2071, 0.7667], ["O", "9b", 0.1462, 0.4761, 0.1217], ["O", "9b", 0.1539, 0.668, 0.2211], ["O", "9b", 0.161, 0.4708, 0.8335], ["O", "9b", 0.1642, 0.7167, 0.6179], ["O", "9b", 0.1806, 0.7161, 0.3321]], "relaxed_in": "r²SCAN", "starting_structure": "a guess, made by putting other elements into another crystal's structure, and relaxing or resizing it with learned potentials"}, "values": {"static_permittivity": 11.0, "electronic_permittivity": 3.28, "ionic_permittivity": 7.76, "refractive_index": 1.81, "principal_refractive_indices": [1.786, 1.825, 1.825], "birefringence": 0.038, "reflectance_below_the_gap": 0.083, "electronic_polarisability_Å3_per_formula_unit": 50.5, "static_permittivity_tensor": [[11.2, 0, 0], [0, 11.2, 0], [0, 0, 10.8]], "electronic_permittivity_tensor": [[3.33, 0, 0], [0, 3.33, 0], [0, 0, 3.19]], "born_charges_e": [{"site": "Sc", "mean": 4.47, "tensor": [[4.55, -0.28, 0], [0.28, 4.55, 0], [0, 0, 4.31]]}, {"site": "Nb1", "mean": 7.07, "tensor": [[7.31, -0.13, 0], [0.13, 7.31, 0], [0, 0, 6.6]]}, {"site": "Nb2", "mean": 6.89, "tensor": [[7.03, 0.01, 0], [-0.01, 7.03, 0], [0, 0, 6.62]]}, {"site": "Nb3", "mean": 7.05, "tensor": [[6.89, -0.53, 0], [0.53, 6.89, 0], [0, 0, 7.38]]}, {"site": "P1", "mean": 4.83, "tensor": [[5.07, 0.38, -0.23], [-0.1, 5.14, 1.01], [-1.39, 1.1, 4.28]]}, {"site": "P2", "mean": 4.76, "tensor": [[5.4, -0.35, 0.09], [-0.82, 4.18, -0.44], [0.58, -1.19, 4.71]]}, {"site": "O1", "mean": -2.47, "tensor": [[-2.63, 1.95, -1.05], [1.61, -2.97, 1.15], [-1.0, 1.37, -1.81]]}, {"site": "O2", "mean": -1.9, "tensor": [[-1.56, 0.4, 0.4], [0.48, -1.97, -0.8], [0.31, -0.84, -2.16]]}, {"site": "O3", "mean": -2.49, "tensor": [[-1.58, 1.25, 0.58], [1.14, -3.99, -1.43], [0.86, -1.91, -1.9]]}, {"site": "O4", "mean": -2.43, "tensor": [[-1.62, -1.26, -0.67], [-1.17, -3.91, -1.24], [-0.88, -1.59, -1.74]]}, {"site": "O5", "mean": -2.23, "tensor": [[-2.99, 0.1, 1.76], [0.33, -1.03, -0.17], [1.47, 0.12, -2.67]]}, {"site": "O6", "mean": -2.29, "tensor": [[-1.65, -0.94, -0.98], [-0.88, -2.64, -1.79], [-0.62, -1.45, -2.58]]}, {"site": "O7", "mean": -2.01, "tensor": [[-3.17, 0.25, -0.79], [0.39, -1.33, 0.09], [-1.06, -0.03, -1.55]]}, {"site": "O8", "mean": -2.27, "tensor": [[-2.86, 0.13, -1.67], [0.3, -1.05, 0.26], [-1.78, 0.15, -2.89]]}], "infrared_active_frequencies_cm-1": [56, 87, 111, 123, 130, 142, 143, 143, 158, 167, 175, 181, 181, 205, 216, 219, 249, 252, 272, 275, 282, 284, 305, 312, 314, 316, 321, 327, 356, 369, 375, 407, 414, 417, 431, 437, 446, 453, 544, 557, 561, 561, 579, 586, 598, 604, 625, 630, 655, 663, 899, 921, 922, 936, 940, 957, 1047, 1056, 1069, 1107, 1165, 1172, 1174, 1196, 1206, 1294], "permittivity_that_each_adds": [0.01, 0.01, 0.02, 0.01, 0.01, 0.0, 0.02, 0.01, 0.08, 0.09, 0.01, 0.03, 0.14, 0.13, 0.05, 0.21, 0.05, 0.1, 0.0, 0.14, 0.82, 0.03, 0.53, 0.05, 0.22, 0.07, 2.53, 0.76, 0.02, 0.0, 0.06, 0.02, 0.0, 0.0, 0.0, 0.0, 0.01, 0.0, 0.01, 0.0, 0.0, 0.0, 0.01, 0.0, 0.0, 0.0, 0.05, 0.0, 0.0, 0.0, 0.39, 0.33, 0.39, 0.0, 0.09, 0.0, 0.0, 0.03, 0.03, 0.0, 0.04, 0.04, 0.07, 0.0, 0.01, 0.0], "other_optical_frequencies_cm-1": [], "highest_polar_longitudinal_frequency_cm-1": 1299}, "ground_state": {"method": "r²SCAN", "program": "dft", "energy_above_hull_meV_per_atom": 0, "magnetic_order": "none"}, "notes_on_the_results": {"notes": ["Of the 7.76 that the ions add to the mean permittivity, 2.53 comes from the vibration at 321 cm⁻¹ (kinetic energy 69% O and 23% Nb), 0.82 from that at 282 cm⁻¹ (65% O and 29% Nb) and 0.76 from that at 327 cm⁻¹ (76% O, 12% Nb and 10% Sc). The lowest vibration that adds 0.1 or more is at 181 cm⁻¹ (45% O, 23% P, 19% Nb and 14% Sc), and adds 0.14. The polar vibrations' mean frequency, weighted by what each adds and taken over inverse squares, is 312 cm⁻¹. That leaves out those under 158 cm⁻¹, which together add only 0.09.", "The lowest optical vibration's kinetic energy is 90% O, and the highest one's 64% O and 36% P."]}, "run_times": {"this_property": ["r²SCAN DFPT Γ-point phonons, permittivity and Born charges with their ground state (34 atoms, 25 k-points, further k-points of its own for the field's response): 59 s on 16 vCPUs (AMD EPYC)."]}}